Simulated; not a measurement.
{"material": "monolayer arsenene on NiSi₂(111)", "family": "contacts to monolayer semiconductors", "design": {"channel": "arsenene", "contact": "NiSi2", "face": null}, "system": "monolayer arsenene on NiSi₂(111)", "channel": "arsenene", "contact": "NiSi₂", "contact_structure": "fluorite", "contact_face": "(111)", "method": "One unstrained sheet on a slab of the contact, relaxed in r²SCAN+rVV10 by our DFT code, with 0.1 eV of Gaussian smearing, from a structure that the learned potential PET-MAD had chosen and relaxed. The free sheet's HSE06 band edges, with spin–orbit shifts from r²SCAN in VASP, are placed by the electrostatic potential at the sheet's innermost atoms. The values are the cells' weighted mean.", "check_against_measurements": {"summary": "Against published spectra of 18 monolayers on clean conductors (such as those of Bruix et al.), hole barriers were 0.20 eV off (root mean square, and 0.64 at worst), and the change from one channel to another 0.13 eV off, while three monolayer transistors' electron barriers (Xing et al. and Liu et al.) were 0.16 to 0.63 eV under the calculated ones. The change from one contact to another is much less sure: in those spectra it was 0.23 eV off, no better than predicting no change (0.20), and in devices, mostly of thicker flakes that were calculated as one sheet, it was 0.34 eV off against 0.42, a gain that rests on one laboratory's series, with only 5 of 14 large calculated changes measured at half their size or more. One more measured contact gave no result, as its relaxation didn't settle. A later comparison, with one spectrum each of MoSSe, WSSe, PtTe₂, phosphorene, arsenene and PbI₂ (such as that of Sakano et al.), was worse: their hole barriers were 0.38 eV off (0.73 for phosphorene), and a change of channel 0.41 eV, against 0.73 for predicting none. Beyond those, only the dichalcogenides of Mo and W, PtSe₂, InSe and GaSe were compared. The other properties, the metallic compounds and most of the other contacts weren't.", "properties": {"electron barrier": {"bar": "missed, with an error of 0.23 eV in a change of contact in spectra, against 0.20 for predicting no change, though it met the bar in devices and, over all the spectra, for a change of channel", "least_change_taken_as_resolved": "0.45 eV"}, "hole barrier": {"bar": "missed, with an error of 0.23 eV in a change of contact in spectra, against 0.20 for predicting no change, though it met the bar in devices and, over all the spectra, for a change of channel", "least_change_taken_as_resolved": "0.45 eV"}}, "failed": {"a barrier's change between two contacts, against spectra": "an error in a change of 0.23 eV, against a bar of 0.40 and 0.20 for predicting no change, though it beat that against devices"}}, "limits": "This is an ideal, clean and static contact to an undoped sheet, unlike a metal that is evaporated straight onto one. The free sheet's edges are moved rigidly, which leaves out the contact's screening of the gap and the mixing of their states. Barriers read from transistors can be far lower. Only pure Fe, Co and Ni have spin, and no charge density wave is looked for, though a contact's free top layer can relax into one. The sheet can shift one thin slab's work function by up to about 0.3 eV.", "caution": "Some of these results are doubtful; see the notes after them.", "definitions": "The electron barrier is the sheet's conduction edge less the Fermi level, and the hole barrier the Fermi level less its valence edge. The spacing is between the two facing planes of atoms. The work of separation parts the two without letting either relax.", "free_sheet": {"structure": "buckled honeycomb", "lattice_A": [3.559, 3.559], "ionisation_energy_eV": 5.683, "electron_affinity_eV": 3.578}, "values": {"electron_barrier_eV": 0.892, "hole_barrier_eV": 1.213, "work_function_of_slab_underside_eV": 4.563, "vacuum_level_change_on_adding_sheet_eV": -0.184, "rigid_work_of_separation_J_per_m2": 1.124, "spacing_between_outer_planes_A": 2.547}, "cells": [{"contact_thickness": "9 planes", "contact_strains": [-0.0253, -0.0253], "area_A2": 142.64, "weight": 0.5, "values": {"electron_barrier_eV": 0.877, "hole_barrier_eV": 1.228, "work_function_of_slab_underside_eV": 4.575, "vacuum_level_change_on_adding_sheet_eV": -0.215, "rigid_work_of_separation_J_per_m2": 1.121, "spacing_between_outer_planes_A": 2.562}, "largest_force_eV_per_A": 0.013, "structure_from_learned_potential": {"cell_A": [[-3.559, 12.33, 0.0], [-8.899, -9.248, 0.0], [0.0, 0.0, 26.612]], "symbols": ["As", "As", "As", "As", "As", "As", "As", "As", "As", "As", "As", "As", "As", "As", "As", "As", "As", "As", "As", "As", "As", "As", "As", "As", "As", "As", "Si", "Si", "Si", "Si", "Si", "Si", "Si", "Si", "Si", "Si", "Si", "Si", "Ni", "Ni", "Ni", "Ni", "Ni", "Ni", "Ni", "Ni", "Ni", "Ni", "Ni", "Ni", "Si", "Si", "Si", "Si", "Si", "Si", "Si", "Si", "Si", "Si", "Si", "Si", "Si", "Si", "Si", "Si", "Si", "Si", "Si", "Si", "Si", "Si", "Si", "Si", "Ni", "Ni", "Ni", "Ni", "Ni", "Ni", "Ni", "Ni", "Ni", "Ni", "Ni", "Ni", "Si", "Si", "Si", "Si", "Si", "Si", "Si", "Si", "Si", "Si", "Si", "Si", "Si", "Si", "Si", "Si", "Si", "Si", "Si", "Si", "Si", "Si", "Si", "Si", "Ni", "Ni", "Ni", "Ni", "Ni", "Ni", "Ni", "Ni", "Ni", "Ni", "Ni", "Ni", "Si", "Si", "Si", "Si", "Si", "Si", "Si", "Si", "Si", "Si", "Si", "Si"], "positions_A": [[-13.212, -0.901, 17.282], [-11.327, 0.027, 18.494], [-14.996, 2.28, 17.624], [-13.087, 2.954, 19.231], [-16.771, 5.151, 17.566], [-15.441, 5.463, 19.612], [-11.588, 2.247, 17.451], [-9.579, 3.009, 18.617], [-13.478, 5.159, 18.203], [-12.087, 6.664, 19.565], [-14.749, 8.081, 17.094], [-13.11, 8.872, 18.774], [-9.646, 4.938, 17.082], [-7.858, 5.997, 18.407], [-11.379, 7.734, 17.489], [-9.665, 9.162, 18.526], [-13.221, 11.481, 16.95], [-11.406, 12.198, 18.452], [-5.885, 5.077, 17.276], [-4.031, 6.156, 18.426], [-7.852, 8.135, 17.261], [-6.136, 9.275, 18.64], [-9.734, 11.085, 17.008], [-7.746, 12.551, 19.156], [-11.352, 14.289, 17.188], [-9.774, 15.413, 18.691], [0.044, -0.028, 14.95], [-1.8, 6.144, 14.992], [-2.668, 2.552, 14.892], [-3.546, -1.035, 14.953], [-4.429, -4.574, 14.848], [-4.444, 8.703, 14.865], [-5.389, 5.122, 14.862], [-6.249, 1.533, 14.956], [-7.107, -2.02, 14.904], [-8.012, -5.607, 14.929], [-8.893, 4.128, 14.932], [-9.743, 0.481, 14.922], [-4.144, 1.002, 14.051], [-5.937, 7.189, 14.036], [-6.842, 3.597, 14.026], [-7.696, -0.0, 13.988], [-8.628, -3.556, 14.066], [-5.032, -2.561, 14.007], [-5.93, -6.107, 14.045], [-10.334, 2.549, 14.056], [-11.285, -1.056, 14.04], [-3.316, 4.6, 14.033], [-9.462, -7.196, 14.107], [-1.451, -1.56, 14.07], [-2.056, 0.505, 13.323], [-3.856, 6.662, 13.302], [-4.765, 3.041, 13.306], [-5.624, -0.511, 13.301], [-6.553, -4.081, 13.306], [-2.955, -3.065, 13.299], [-7.429, 5.651, 13.305], [-8.277, 2.041, 13.291], [-9.202, -1.517, 13.301], [-1.199, 4.112, 13.34], [-7.39, -7.709, 13.334], [-11.836, 1.027, 13.322], [-10.382, 2.569, 11.753], [-8.602, -3.596, 11.753], [-0.593, 2.055, 11.753], [-1.483, -1.541, 11.753], [-5.932, 7.193, 11.753], [-2.373, 8.22, 11.753], [-3.263, 4.624, 11.753], [-4.153, 1.028, 11.753], [-5.042, -2.569, 11.753], [-5.932, -6.165, 11.753], [-6.822, 3.596, 11.753], [-7.712, 0.0, 11.753], [-2.076, 0.514, 10.933], [-3.856, 6.679, 10.933], [-4.746, 3.082, 10.933], [-5.636, -0.514, 10.933], [-6.526, -4.11, 10.933], [-2.966, -3.082, 10.933], [-7.415, 5.651, 10.933], [-8.305, 2.055, 10.933], [-9.195, -1.541, 10.933], [-1.186, 4.11, 10.933], [-7.416, -7.706, 10.933], [-11.865, 1.028, 10.933], [0.0, 0.0, 10.114], [-1.78, 6.165, 10.114], [-2.67, 2.569, 10.114], [-3.559, -1.028, 10.114], [-4.449, -4.624, 10.114], [-4.449, 8.734, 10.114], [-5.339, 5.138, 10.114], [-6.229, 1.541, 10.114], [-7.119, -2.055, 10.114], [-8.009, -5.651, 10.114], [-8.898, 4.11, 10.114], [-9.788, 0.514, 10.114], [-8.305, 2.055, 8.568], [-6.526, -4.11, 8.568], [-10.975, 4.624, 8.568], [-2.966, 10.275, 8.568], [-3.856, 6.679, 8.568], [-9.195, -1.541, 8.568], [-1.186, 4.11, 8.568], [-2.076, 0.514, 8.568], [-2.966, -3.082, 8.568], [-7.415, 5.651, 8.568], [-4.746, 3.082, 8.568], [-5.636, -0.514, 8.568], [0.0, 0.0, 7.793], [-1.78, 6.165, 7.793], [-2.67, 2.569, 7.793], [-3.559, -1.028, 7.793], [-4.449, -4.624, 7.793], [-4.449, 8.734, 7.793], [-5.339, 5.138, 7.793], [-6.229, 1.541, 7.793], [-7.119, -2.055, 7.793], [-8.009, -5.651, 7.793], [-8.898, 4.11, 7.793], [-9.788, 0.514, 7.793], [-10.382, 2.569, 7.0], [-8.602, -3.596, 7.0], [-0.593, 2.055, 7.0], [-1.483, -1.541, 7.0], [-5.932, 7.193, 7.0], [-2.373, 8.22, 7.0], [-3.263, 4.624, 7.0], [-4.153, 1.028, 7.0], [-5.042, -2.569, 7.0], [-5.932, -6.165, 7.0], [-6.822, 3.596, 7.0], [-7.712, 0.0, 7.0]]}, "structure_after_dft": {"cell_A": [[-3.559, 12.33, 0.0], [-8.899, -9.248, 0.0], [0.0, 0.0, 26.612]], "symbols": ["As", "As", "As", "As", "As", "As", "As", "As", "As", "As", "As", "As", "As", "As", "As", "As", "As", "As", "As", "As", "As", "As", "As", "As", "As", "As", "Si", "Si", "Si", "Si", "Si", "Si", "Si", "Si", "Si", "Si", "Si", "Si", "Ni", "Ni", "Ni", "Ni", "Ni", "Ni", "Ni", "Ni", "Ni", "Ni", "Ni", "Ni", "Si", "Si", "Si", "Si", "Si", "Si", "Si", "Si", "Si", "Si", "Si", "Si", "Si", "Si", "Si", "Si", "Si", "Si", "Si", "Si", "Si", "Si", "Si", "Si", "Ni", "Ni", "Ni", "Ni", "Ni", "Ni", "Ni", "Ni", "Ni", "Ni", "Ni", "Ni", "Si", "Si", "Si", "Si", "Si", "Si", "Si", "Si", "Si", "Si", "Si", "Si", "Si", "Si", "Si", "Si", "Si", "Si", "Si", "Si", "Si", "Si", "Si", "Si", "Ni", "Ni", "Ni", "Ni", "Ni", "Ni", "Ni", "Ni", "Ni", "Ni", "Ni", "Ni", "Si", "Si", "Si", "Si", "Si", "Si", "Si", "Si", "Si", "Si", "Si", "Si"], "positions_A": [[-13.239, -0.889, 17.305], [-11.322, 0.036, 18.476], [-15.012, 2.241, 17.943], [-13.099, 2.927, 19.366], [-16.807, 5.048, 17.758], [-15.462, 5.477, 19.757], [-11.643, 2.268, 17.516], [-9.65, 3.097, 18.652], [-13.488, 5.135, 18.334], [-12.127, 6.707, 19.664], [-14.758, 8.05, 17.023], [-13.146, 8.829, 18.782], [-9.646, 4.96, 17.016], [-7.899, 6.05, 18.388], [-11.374, 7.716, 17.554], [-9.669, 9.195, 18.513], [-13.23, 11.485, 16.901], [-11.425, 12.196, 18.405], [-5.96, 5.059, 17.262], [-4.041, 6.131, 18.351], [-7.818, 8.218, 17.27], [-6.113, 9.165, 18.826], [-9.762, 11.11, 16.953], [-7.75, 12.559, 19.473], [-11.478, 14.338, 17.221], [-9.84, 15.422, 18.708], [0.037, -0.031, 14.83], [-1.799, 6.16, 14.924], [-2.679, 2.559, 14.754], [-3.569, -1.046, 14.782], [-4.438, -4.596, 14.792], [-4.456, 8.7, 14.825], [-5.388, 5.134, 14.799], [-6.248, 1.537, 14.8], [-7.121, -2.038, 14.858], [-8.009, -5.615, 14.805], [-8.883, 4.107, 14.885], [-9.767, 0.491, 14.874], [-4.143, 1.012, 14.006], [-5.937, 7.189, 14.01], [-6.83, 3.593, 13.992], [-7.713, 0.004, 13.98], [-8.628, -3.567, 14.028], [-5.047, -2.57, 13.984], [-5.931, -6.133, 14.02], [-10.353, 2.557, 14.022], [-11.294, -1.042, 14.021], [-3.304, 4.613, 14.012], [-9.47, -7.2, 14.056], [-1.469, -1.558, 14.05], [-2.059, 0.501, 13.286], [-3.855, 6.672, 13.284], [-4.761, 3.062, 13.271], [-5.644, -0.518, 13.28], [-6.552, -4.092, 13.286], [-2.967, -3.083, 13.284], [-7.427, 5.646, 13.292], [-8.295, 2.051, 13.272], [-9.217, -1.523, 13.292], [-1.201, 4.125, 13.311], [-7.386, -7.713, 13.308], [-11.845, 1.024, 13.304], [-10.382, 2.569, 11.734], [-8.602, -3.596, 11.734], [-0.593, 2.055, 11.734], [-1.483, -1.541, 11.734], [-5.932, 7.193, 11.734], [-2.373, 8.22, 11.734], [-3.263, 4.624, 11.734], [-4.153, 1.028, 11.734], [-5.042, -2.569, 11.734], [-5.932, -6.165, 11.734], [-6.822, 3.596, 11.734], [-7.712, 0.0, 11.734], [-2.076, 0.514, 10.903], [-3.856, 6.679, 10.903], [-4.746, 3.082, 10.903], [-5.636, -0.514, 10.903], [-6.526, -4.11, 10.903], [-2.966, -3.082, 10.903], [-7.415, 5.651, 10.903], [-8.305, 2.055, 10.903], [-9.195, -1.541, 10.903], [-1.186, 4.11, 10.903], [-7.416, -7.706, 10.903], [-11.865, 1.028, 10.903], [0.0, 0.0, 10.116], [-1.78, 6.165, 10.116], [-2.67, 2.569, 10.116], [-3.559, -1.028, 10.116], [-4.449, -4.624, 10.116], [-4.449, 8.734, 10.116], [-5.339, 5.138, 10.116], [-6.229, 1.541, 10.116], [-7.119, -2.055, 10.116], [-8.009, -5.651, 10.116], [-8.898, 4.11, 10.116], [-9.788, 0.514, 10.116], [-8.305, 2.055, 8.558], [-6.526, -4.11, 8.558], [-10.975, 4.624, 8.558], [-2.966, 10.275, 8.558], [-3.856, 6.679, 8.558], [-9.195, -1.541, 8.558], [-1.186, 4.11, 8.558], [-2.076, 0.514, 8.558], [-2.966, -3.082, 8.558], [-7.415, 5.651, 8.558], [-4.746, 3.082, 8.558], [-5.636, -0.514, 8.558], [0.0, 0.0, 7.801], [-1.78, 6.165, 7.801], [-2.67, 2.569, 7.801], [-3.559, -1.028, 7.801], [-4.449, -4.624, 7.801], [-4.449, 8.734, 7.801], [-5.339, 5.138, 7.801], [-6.229, 1.541, 7.801], [-7.119, -2.055, 7.801], [-8.009, -5.651, 7.801], [-8.898, 4.11, 7.801], [-9.788, 0.514, 7.801], [-10.382, 2.569, 7.087], [-8.602, -3.596, 7.087], [-0.593, 2.055, 7.087], [-1.483, -1.541, 7.087], [-5.932, 7.193, 7.087], [-2.373, 8.22, 7.087], [-3.263, 4.624, 7.087], [-4.153, 1.028, 7.087], [-5.042, -2.569, 7.087], [-5.932, -6.165, 7.087], [-6.822, 3.596, 7.087], [-7.712, 0.0, 7.087]]}}, {"contact_thickness": "12 planes", "contact_strains": [-0.0253, -0.0253], "area_A2": 142.64, "weight": 0.5, "values": {"electron_barrier_eV": 0.907, "hole_barrier_eV": 1.198, "work_function_of_slab_underside_eV": 4.551, "vacuum_level_change_on_adding_sheet_eV": -0.152, "rigid_work_of_separation_J_per_m2": 1.126, "spacing_between_outer_planes_A": 2.532}, "largest_force_eV_per_A": 0.037, "structure_from_learned_potential": {"cell_A": [[-3.559, 12.33, 0.0], [-8.899, -9.248, 0.0], [0.0, 0.0, 29.772]], "symbols": ["As", "As", "As", "As", "As", "As", "As", "As", "As", "As", "As", "As", "As", "As", "As", "As", "As", "As", "As", "As", "As", "As", "As", "As", "As", "As", "Si", "Si", "Si", "Si", "Si", "Si", "Si", "Si", "Si", "Si", "Si", "Si", "Ni", "Ni", "Ni", "Ni", "Ni", "Ni", "Ni", "Ni", "Ni", "Ni", "Ni", "Ni", "Si", "Si", "Si", "Si", "Si", "Si", "Si", "Si", "Si", "Si", "Si", "Si", "Si", "Si", "Si", "Si", "Si", "Si", "Si", "Si", "Si", "Si", "Si", "Si", "Ni", "Ni", "Ni", "Ni", "Ni", "Ni", "Ni", "Ni", "Ni", "Ni", "Ni", "Ni", "Si", "Si", "Si", "Si", "Si", "Si", "Si", "Si", "Si", "Si", "Si", "Si", "Si", "Si", "Si", "Si", "Si", "Si", "Si", "Si", "Si", "Si", "Si", "Si", "Ni", "Ni", "Ni", "Ni", "Ni", "Ni", "Ni", "Ni", "Ni", "Ni", "Ni", "Ni", "Si", "Si", "Si", "Si", "Si", "Si", "Si", "Si", "Si", "Si", "Si", "Si", "Si", "Si", "Si", "Si", "Si", "Si", "Si", "Si", "Si", "Si", "Si", "Si", "Ni", "Ni", "Ni", "Ni", "Ni", "Ni", "Ni", "Ni", "Ni", "Ni", "Ni", "Ni", "Si", "Si", "Si", "Si", "Si", "Si", "Si", "Si", "Si", "Si", "Si", "Si"], "positions_A": [[-13.202, -0.904, 20.456], [-11.305, -0.002, 21.676], [-14.977, 2.278, 20.777], [-13.072, 2.937, 22.401], [-16.759, 5.153, 20.726], [-15.426, 5.449, 22.772], [-11.577, 2.212, 20.622], [-9.576, 2.995, 21.784], [-13.456, 5.14, 21.37], [-12.08, 6.664, 22.725], [-14.76, 8.077, 20.256], [-13.116, 8.862, 21.937], [-9.659, 4.921, 20.247], [-7.876, 5.994, 21.568], [-11.388, 7.739, 20.644], [-9.664, 9.162, 21.675], [-13.201, 11.474, 20.116], [-11.391, 12.2, 21.621], [-5.898, 5.081, 20.436], [-4.044, 6.153, 21.59], [-7.853, 8.13, 20.416], [-6.135, 9.277, 21.799], [-9.722, 11.092, 20.166], [-7.734, 12.541, 22.306], [-11.339, 14.291, 20.36], [-9.759, 15.42, 21.856], [0.037, -0.024, 18.104], [-1.802, 6.142, 18.152], [-2.666, 2.551, 18.051], [-3.548, -1.038, 18.119], [-4.429, -4.576, 18.005], [-4.439, 8.705, 18.034], [-5.39, 5.124, 18.023], [-6.25, 1.536, 18.12], [-7.104, -2.015, 18.067], [-8.012, -5.607, 18.084], [-8.9, 4.129, 18.099], [-9.741, 0.478, 18.088], [-4.145, 1.001, 17.208], [-5.933, 7.192, 17.193], [-6.849, 3.602, 17.185], [-7.694, 0.003, 17.143], [-8.626, -3.551, 17.221], [-5.034, -2.563, 17.163], [-5.93, -6.11, 17.201], [-10.336, 2.546, 17.214], [-11.282, -1.056, 17.199], [-3.318, 4.599, 17.188], [-9.464, -7.194, 17.253], [-1.454, -1.564, 17.225], [-2.058, 0.504, 16.482], [-3.853, 6.662, 16.462], [-4.77, 3.04, 16.47], [-5.623, -0.513, 16.46], [-6.554, -4.082, 16.465], [-2.955, -3.065, 16.457], [-7.428, 5.654, 16.466], [-8.279, 2.044, 16.451], [-9.2, -1.515, 16.46], [-1.2, 4.114, 16.498], [-7.391, -7.712, 16.493], [-11.838, 1.026, 16.482], [-10.382, 2.569, 14.918], [-8.602, -3.596, 14.918], [-0.593, 2.055, 14.918], [-1.483, -1.541, 14.918], [-5.932, 7.193, 14.918], [-2.373, 8.22, 14.918], [-3.263, 4.624, 14.918], [-4.153, 1.028, 14.918], [-5.042, -2.569, 14.918], [-5.932, -6.165, 14.918], [-6.822, 3.596, 14.918], [-7.712, 0.0, 14.918], [-2.076, 0.514, 14.079], [-3.856, 6.679, 14.079], [-4.746, 3.082, 14.079], [-5.636, -0.514, 14.079], [-6.526, -4.11, 14.079], [-2.966, -3.082, 14.079], [-7.415, 5.651, 14.079], [-8.305, 2.055, 14.079], [-9.195, -1.541, 14.079], [-1.186, 4.11, 14.079], [-7.416, -7.706, 14.079], [-11.865, 1.028, 14.079], [0.0, 0.0, 13.283], [-1.78, 6.165, 13.283], [-2.67, 2.569, 13.283], [-3.559, -1.028, 13.283], [-4.449, -4.624, 13.283], [-4.449, 8.734, 13.283], [-5.339, 5.138, 13.283], [-6.229, 1.541, 13.283], [-7.119, -2.055, 13.283], [-8.009, -5.651, 13.283], [-8.898, 4.11, 13.283], [-9.788, 0.514, 13.283], [-8.305, 2.055, 11.752], [-6.526, -4.11, 11.752], [-10.975, 4.624, 11.752], [-2.966, 10.275, 11.752], [-3.856, 6.679, 11.752], [-9.195, -1.541, 11.752], [-1.186, 4.11, 11.752], [-2.076, 0.514, 11.752], [-2.966, -3.082, 11.752], [-7.415, 5.651, 11.752], [-4.746, 3.082, 11.752], [-5.636, -0.514, 11.752], [0.0, 0.0, 10.951], [-1.78, 6.165, 10.951], [-2.67, 2.569, 10.951], [-3.559, -1.028, 10.951], [-4.449, -4.624, 10.951], [-4.449, 8.734, 10.951], [-5.339, 5.138, 10.951], [-6.229, 1.541, 10.951], [-7.119, -2.055, 10.951], [-8.009, -5.651, 10.951], [-8.898, 4.11, 10.951], [-9.788, 0.514, 10.951], [-10.382, 2.569, 10.109], [-8.602, -3.596, 10.109], [-0.593, 2.055, 10.109], [-1.483, -1.541, 10.109], [-5.932, 7.193, 10.109], [-2.373, 8.22, 10.109], [-3.263, 4.624, 10.109], [-4.153, 1.028, 10.109], [-5.042, -2.569, 10.109], [-5.932, -6.165, 10.109], [-6.822, 3.596, 10.109], [-7.712, 0.0, 10.109], [-6.229, 1.541, 8.571], [-8.009, 7.706, 8.571], [-8.898, 4.11, 8.571], [-9.788, 0.514, 8.571], [-1.78, 6.165, 8.571], [-7.119, -2.055, 8.571], [-8.009, -5.651, 8.571], [-3.559, 12.33, 8.571], [-4.449, 8.734, 8.571], [-5.339, 5.138, 8.571], [-2.67, 2.569, 8.571], [-3.559, -1.028, 8.571], [-10.382, 2.569, 7.801], [-8.602, -3.596, 7.801], [-0.593, 2.055, 7.801], [-1.483, -1.541, 7.801], [-5.932, 7.193, 7.801], [-2.373, 8.22, 7.801], [-3.263, 4.624, 7.801], [-4.153, 1.028, 7.801], [-5.042, -2.569, 7.801], [-5.932, -6.165, 7.801], [-6.822, 3.596, 7.801], [-7.712, 0.0, 7.801], [-8.305, 2.055, 7.0], [-6.526, -4.11, 7.0], [-10.975, 4.624, 7.0], [-2.966, 10.275, 7.0], [-3.856, 6.679, 7.0], [-9.195, -1.541, 7.0], [-1.186, 4.11, 7.0], [-2.076, 0.514, 7.0], [-2.966, -3.082, 7.0], [-7.415, 5.651, 7.0], [-4.746, 3.082, 7.0], [-5.636, -0.514, 7.0]]}, "structure_after_dft": {"cell_A": [[-3.559, 12.33, 0.0], [-8.899, -9.248, 0.0], [0.0, 0.0, 29.772]], "symbols": ["As", "As", "As", "As", "As", "As", "As", "As", "As", "As", "As", "As", "As", "As", "As", "As", "As", "As", "As", "As", "As", "As", "As", "As", "As", "As", "Si", "Si", "Si", "Si", "Si", "Si", "Si", "Si", "Si", "Si", "Si", "Si", "Ni", "Ni", "Ni", "Ni", "Ni", "Ni", "Ni", "Ni", "Ni", "Ni", "Ni", "Ni", "Si", "Si", "Si", "Si", "Si", "Si", "Si", "Si", "Si", "Si", "Si", "Si", "Si", "Si", "Si", "Si", "Si", "Si", "Si", "Si", "Si", "Si", "Si", "Si", "Ni", "Ni", "Ni", "Ni", "Ni", "Ni", "Ni", "Ni", "Ni", "Ni", "Ni", "Ni", "Si", "Si", "Si", "Si", "Si", "Si", "Si", "Si", "Si", "Si", "Si", "Si", "Si", "Si", "Si", "Si", "Si", "Si", "Si", "Si", "Si", "Si", "Si", "Si", "Ni", "Ni", "Ni", "Ni", "Ni", "Ni", "Ni", "Ni", "Ni", "Ni", "Ni", "Ni", "Si", "Si", "Si", "Si", "Si", "Si", "Si", "Si", "Si", "Si", "Si", "Si", "Si", "Si", "Si", "Si", "Si", "Si", "Si", "Si", "Si", "Si", "Si", "Si", "Ni", "Ni", "Ni", "Ni", "Ni", "Ni", "Ni", "Ni", "Ni", "Ni", "Ni", "Ni", "Si", "Si", "Si", "Si", "Si", "Si", "Si", "Si", "Si", "Si", "Si", "Si"], "positions_A": [[-13.21, -0.869, 20.495], [-11.279, 0.038, 21.657], [-14.951, 2.254, 21.109], [-13.052, 2.962, 22.538], [-16.767, 5.065, 20.859], [-15.423, 5.518, 22.864], [-11.598, 2.272, 20.696], [-9.604, 3.127, 21.811], [-13.433, 5.158, 21.468], [-12.085, 6.737, 22.802], [-14.728, 8.063, 20.19], [-13.108, 8.859, 21.927], [-9.634, 4.986, 20.184], [-7.878, 6.087, 21.541], [-11.318, 7.764, 20.704], [-9.611, 9.248, 21.681], [-13.203, 11.494, 20.061], [-11.39, 12.235, 21.533], [-5.938, 5.088, 20.415], [-4.017, 6.139, 21.516], [-7.762, 8.265, 20.432], [-6.065, 9.199, 22.038], [-9.72, 11.142, 20.1], [-7.706, 12.594, 22.6], [-11.441, 14.368, 20.332], [-9.801, 15.431, 21.825], [0.031, -0.029, 18.012], [-1.794, 6.16, 18.088], [-2.68, 2.553, 17.958], [-3.574, -1.052, 17.989], [-4.445, -4.602, 17.964], [-4.458, 8.698, 18.005], [-5.383, 5.132, 17.968], [-6.237, 1.537, 18.02], [-7.117, -2.035, 18.029], [-8.012, -5.621, 17.993], [-8.876, 4.107, 18.057], [-9.763, 0.498, 18.036], [-4.14, 1.007, 17.159], [-5.934, 7.189, 17.165], [-6.828, 3.597, 17.144], [-7.713, 0.005, 17.135], [-8.625, -3.564, 17.183], [-5.051, -2.574, 17.134], [-5.934, -6.138, 17.169], [-10.352, 2.56, 17.177], [-11.292, -1.04, 17.18], [-3.301, 4.612, 17.17], [-9.473, -7.2, 17.207], [-1.468, -1.562, 17.208], [-2.059, 0.498, 16.457], [-3.854, 6.67, 16.452], [-4.757, 3.054, 16.444], [-5.64, -0.515, 16.452], [-6.554, -4.098, 16.45], [-2.969, -3.08, 16.455], [-7.427, 5.648, 16.459], [-8.287, 2.052, 16.447], [-9.214, -1.521, 16.456], [-1.198, 4.12, 16.479], [-7.393, -7.712, 16.472], [-11.847, 1.028, 16.473], [-10.382, 2.569, 14.9], [-8.602, -3.596, 14.9], [-0.593, 2.055, 14.9], [-1.483, -1.541, 14.9], [-5.932, 7.193, 14.9], [-2.373, 8.22, 14.9], [-3.263, 4.624, 14.9], [-4.153, 1.028, 14.9], [-5.042, -2.569, 14.9], [-5.932, -6.165, 14.9], [-6.822, 3.596, 14.9], [-7.712, 0.0, 14.9], [-2.076, 0.514, 14.057], [-3.856, 6.679, 14.057], [-4.746, 3.082, 14.057], [-5.636, -0.514, 14.057], [-6.526, -4.11, 14.057], [-2.966, -3.082, 14.057], [-7.415, 5.651, 14.057], [-8.305, 2.055, 14.057], [-9.195, -1.541, 14.057], [-1.186, 4.11, 14.057], [-7.416, -7.706, 14.057], [-11.865, 1.028, 14.057], [0.0, 0.0, 13.273], [-1.78, 6.165, 13.273], [-2.67, 2.569, 13.273], [-3.559, -1.028, 13.273], [-4.449, -4.624, 13.273], [-4.449, 8.734, 13.273], [-5.339, 5.138, 13.273], [-6.229, 1.541, 13.273], [-7.119, -2.055, 13.273], [-8.009, -5.651, 13.273], [-8.898, 4.11, 13.273], [-9.788, 0.514, 13.273], [-8.305, 2.055, 11.742], [-6.526, -4.11, 11.742], [-10.975, 4.624, 11.742], [-2.966, 10.275, 11.742], [-3.856, 6.679, 11.742], [-9.195, -1.541, 11.742], [-1.186, 4.11, 11.742], [-2.076, 0.514, 11.742], [-2.966, -3.082, 11.742], [-7.415, 5.651, 11.742], [-4.746, 3.082, 11.742], [-5.636, -0.514, 11.742], [0.0, 0.0, 10.93], [-1.78, 6.165, 10.93], [-2.67, 2.569, 10.93], [-3.559, -1.028, 10.93], [-4.449, -4.624, 10.93], [-4.449, 8.734, 10.93], [-5.339, 5.138, 10.93], [-6.229, 1.541, 10.93], [-7.119, -2.055, 10.93], [-8.009, -5.651, 10.93], [-8.898, 4.11, 10.93], [-9.788, 0.514, 10.93], [-10.382, 2.569, 10.118], [-8.602, -3.596, 10.118], [-0.593, 2.055, 10.118], [-1.483, -1.541, 10.118], [-5.932, 7.193, 10.118], [-2.373, 8.22, 10.118], [-3.263, 4.624, 10.118], [-4.153, 1.028, 10.118], [-5.042, -2.569, 10.118], [-5.932, -6.165, 10.118], [-6.822, 3.596, 10.118], [-7.712, 0.0, 10.118], [-6.229, 1.541, 8.565], [-8.009, 7.706, 8.565], [-8.898, 4.11, 8.565], [-9.788, 0.514, 8.565], [-1.78, 6.165, 8.565], [-7.119, -2.055, 8.565], [-8.009, -5.651, 8.565], [-3.559, 12.33, 8.565], [-4.449, 8.734, 8.565], [-5.339, 5.138, 8.565], [-2.67, 2.569, 8.565], [-3.559, -1.028, 8.565], [-10.382, 2.569, 7.824], [-8.602, -3.596, 7.824], [-0.593, 2.055, 7.824], [-1.483, -1.541, 7.824], [-5.932, 7.193, 7.824], [-2.373, 8.22, 7.824], [-3.263, 4.624, 7.824], [-4.153, 1.028, 7.824], [-5.042, -2.569, 7.824], [-5.932, -6.165, 7.824], [-6.822, 3.596, 7.824], [-7.712, 0.0, 7.824], [-8.305, 2.055, 7.081], [-6.526, -4.11, 7.081], [-10.975, 4.624, 7.081], [-2.966, 10.275, 7.081], [-3.856, 6.679, 7.081], [-9.195, -1.541, 7.081], [-1.186, 4.11, 7.081], [-2.076, 0.514, 7.081], [-2.966, -3.082, 7.081], [-7.415, 5.651, 7.081], [-4.746, 3.082, 7.081], [-5.636, -0.514, 7.081]]}}], "notes_on_the_results": {"notes": ["in the first cell, the atoms of the sheet's lowest plane lie from 2.07 to 3.51 Å over the contact's top plane, and the barriers are means over places that differ by up to 0.68 eV", "in the second cell, the atoms of the sheet's lowest plane lie from 2.05 to 3.46 Å over the contact's top plane, and the barriers are means over places that differ by up to 0.68 eV", "a bond in the sheet has changed by over 10%, so the barriers only say where the free sheet's edges would lie"]}, "run_times": ["starting structure from the learned potential PET-MAD, 2 runs (134 to 170 atoms): 166 to 190 s each on 16 vCPUs (AMD EPYC).", "r²SCAN+rVV10 relaxation in our DFT code, 2 runs (134 to 170 atoms): 567 to 770 s each on 60 vCPUs (AMD EPYC).", "r²SCAN+rVV10 single point in our DFT code, 2 runs (134 to 170 atoms): 182 to 320 s each on 60 vCPUs (AMD EPYC).", "r²SCAN+rVV10 single points on the whole and its two parts in our DFT code, 2 runs (134 to 170 atoms): 218 to 613 s each on 60 vCPUs (Intel Xeon)."]}